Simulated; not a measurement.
{"formula": "P2O5", "space_group": "Fdd2", "property": "point defect", "of": {"defect": "C on O's site", "site": ["O", "16b", 0.0842, 0.3062, 0.0188]}, "method": {"name": "r²SCAN supercell at one k-point, searched from several starting structures in PBEsol, corrected for its size, and set against HSE06's band edges", "program": "VASP 6.6.1, with our DFT code for the band edges and the permittivity, and pydefect 0.10.1 for the correction", "known_error": "Twenty-four acceptors' levels were 0.26 eV from measured ones on average, and mostly too deep; formation energies were 0.5 eV off for Schottky and Frenkel pairs, nearly all in halides, and a like calculation of neutral oxygen vacancies was 0.8 eV off."}, "notes": ["The remaining notes are on the crystal's structure and ground state.", "A real form can lie above another if it is made at high pressure or temperature. DFT can also misrank two forms, as r²SCAN puts rutile above anatase, and hcp Co above bcc.", "The gap in r²SCAN is typically 20 to 30% too narrow, by our tests."], "caution": "Some of these results are doubtful; see the notes after them.", "values": {"stable_charges": null, "transition_levels": null, "formation_energy_with_fermi_level_at_valence_band_top_eV": null, "formation_energy_with_fermi_level_in_mid_gap_eV": null}, "structure": {"cell": {"a": 8.137, "b": 16.367, "c": 5.32}, "sites": [["P", "16b", 0.0802, 0.0753, 0], ["O", "8a", 0, 0, 0.1431], ["O", "16b", 0.0709, 0.3637, 0.4746], ["O", "16b", 0.0842, 0.3062, 0.0188]], "relaxed_in": "r²SCAN", "starting_structure": "a measured one from the Crystallography Open Database"}, "ground_state": {"method": "r²SCAN", "program": "our DFT code", "energy_above_hull_meV_per_atom": 7, "magnetic_order": "none"}, "notes_on_the_results": {"notes": ["Charges from +4 to −2 were calculated, in a supercell of 84 atoms whose images lie 10.6 Å apart. There, at one mean-value k-point, away from Γ, VASP relaxed 29 defect structures with PBEsol, and then, with r²SCAN, the best at each charge that the defect held. A relaxation stops, often at its first step in the second functional, once it is predicted to gain under 4 meV more in the first or 8 meV in the second, and that gain is counted. One that runs out of steps may have up to 50 meV left. The size correction (after Kumagai and Oba) uses a static permittivity of 3.5 to 5.6 by axis. Of three sites it is on the one that is lowest at a charge of −2, by 0.20 and 0.61 eV in PBEsol. Its other charges were started only there, and on another site its levels may differ.", "The band edges are HSE06's, by our DFT code, 7.6 eV apart. Aligned by the mean electrostatic potential, HSE06's valence-band top lies 0.85 eV below r²SCAN's, and its conduction-band bottom 0.42 eV above r²SCAN's, whose gap is 6.34 eV with the supercell's settings. Unless it is said below, a deep level stays put while those edges move, so its depth changes by that edge's shift.", "The defect's levels aren't settled, since at a charge of +4 the whole cell rearranged. Started from the same rearrangement, the perfect supercell gains nothing that matters in PBEsol, so the rearrangement is the defect's own, and reaches too far for this cell.", "The study goes on without counting those runs of the defect, so none of the numbers below is settled. As the Fermi level rises through the gap, the defect's charge goes from +3 to +2, then +1, then −1, then −2. (+3/+2) lies 1.23 eV above the valence-band top and 6.39 eV below the conduction-band bottom. (+2/+1) lies 2.90 eV above the valence-band top and 4.72 eV below the conduction-band bottom. (+1/−1) lies 3.62 eV above the valence-band top and 4.00 eV below the conduction-band bottom. It takes more than one electron at once (negative U), and there the charge 0 lies 0.26 eV higher. (−1/−2) lies 4.64 eV above the valence-band top and 2.98 eV below the conduction-band bottom.", "At a charge of −2, it has 2 P at 1.56 to 1.62 Å, where O had 1 P at 1.45 Å, and lies 0.4 Å off the site, and one P atom has moved 1.4 Å towards the defect's site. At a charge of −1, with one unpaired electron and 71% of the atoms' spin on one C, it has 2 P at 1.63 to 1.68 Å, where O had 1 P at 1.45 Å, and lies 0.4 Å off the site, and one P atom has moved 1.3 Å towards the defect's site. At a charge of +1, with one unpaired electron and 72% of the atoms' spin on one C, it has 2 O at 1.35 to 1.43 Å, where O had 1 P at 1.45 Å (of which 1 P is now 1.82 Å away), and lies 2.3 Å off the site, and one P atom has moved 1.8 Å away from the defect's site. At a charge of +2, it has 2 O at 1.27 to 1.33 Å, where O had 1 P at 1.45 Å (of which 1 P is now 1.88 Å away), and lies 2.7 Å off the site, and one P atom has moved 2.2 Å away from the defect's site. At a charge of +3, with one unpaired electron and 42% of the atoms' spin on one P, it has 2 O at 1.27 to 1.33 Å, where O had 1 P at 1.45 Å (of which 1 P is now 1.90 Å away), and lies 2.9 Å off the site, and one P atom has moved 2.4 Å away from the defect's site.", "Formation energy, not settled: 4.98 eV with the Fermi level in mid-gap (−2.58 eV at the valence-band top and −1.81 eV at the conduction-band bottom), under the conditions of growth that favour the defect most, with chemical potentials, counted from the elements at 0 K, of 0.00 eV for C and −2.96 eV for O, in equilibrium with elemental C and elemental P. Where the energy is below zero, the defect would form until it had moved the Fermi level.", "At a charge of 0 the defect can capture a hole from the valence-band top, which frees 3.88 eV. Its luminescence isn't settled, since its levels aren't, so these numbers are only for information. The atoms then rearrange, by 16.3 amu^½ Å in mass-weighted distance, and give 3.05 eV to phonons, so the emission peaks at 0.83 eV. Of that relaxation, 0.39 eV is the correction for the cell's size, mostly for the ions' polarisation beyond it. The motion and its forces are only those within the cell. An atom moves by 1.5 Å or more, so that distance is too long if a like site lies nearer. By the forces that set off that motion, the phonons' mean energy is 49 meV, and so the Huang–Rhys factor is 63. That makes the band 0.91 eV wide at half its height in the cold, and 1.06 eV at 300 K. The two states' parabolas cross 0.06 eV up, which is the classical barrier to capture without light. Any error in HSE06's gap passes into these energies. This capture is at the level (+1/0), 3.88 eV above the valence-band top and 3.74 eV below the conduction-band bottom. That isn't among the levels above, since the state at a charge of 0 misses being stable by 0.26 eV where it comes nearest. In that state, with two unpaired electrons and 77% of the atoms' spin on one C, it has 1 P at 1.72 Å, where O had 1 P at 1.45 Å, and lies 0.3 Å off the site.", "At a charge of +4 at least one starting structure didn't settle, or rearranged the whole cell, and is left out.", "These further numbers aren't settled. Another state at a charge of +4 isn't counted, since the whole cell rearranged. If it is counted, then by r²SCAN's own states, at +4, +3, +2, +1, 0, −1 and −2, (+4/+2) lies 1.50 eV above the valence-band top.", "Each charge's spin was chosen at a k-point that splits degenerate levels, and in PBEsol unless another came close there, so a higher one may be the true one. At a charge of +1, +2 and +3 it has moved so far that it is really an interstitial beside a vacancy. Only the nearest neighbours are listed, so longer bonds may be left out.", "The remaining notes are on the crystal's structure and ground state.", "The crystal lies 7 meV per atom above another structure of this formula, a measured one (COD 2003536) in space group Pnma, whose strongest bonds, judged by their lengths, form layers."]}, "run_times": {"this_property": ["Our DFT code, r²SCAN single point (14 atoms, 48 k-points): 12 s on 4 vCPUs (AMD EPYC).", "Our DFT code, HSE06 single point with band energies (14 atoms, 32 k-points, bands at 1 k-point): 31 s on 16 vCPUs (AMD EPYC).", "Our DFT code, r²SCAN single point with band energies (14 atoms, 96 k-points, bands at 4 k-points): 17 s on 4 vCPUs (AMD EPYC).", "Our DFT code, r²SCAN DFPT Γ-point phonons, permittivity and Born charges with their ground state (14 atoms, 48 k-points, further k-points of its own for the field's response): 18 s on 16 vCPUs (AMD EPYC).", "pydefect, finite-size charge corrections, 35 runs: 2 to 3 s each on 4 vCPUs, summing to 80 s.", "Its runs, timed or not, include those on the perfect crystal, and any on an element, but not those behind its hull of competing phases."]}}